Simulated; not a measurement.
{"formula": "ZrMnAs", "space_group": "Pnma", "property": "magnetocrystalline anisotropy and orbital moments", "method": {"name": "r²SCAN with spin–orbit coupling, in the projected form, by second variation, summed by tetrahedra, without the spins' canting", "program": "dft", "known_error": "On 20 ferromagnetic metals in our tests, given their measured structures and orders, it had the measured easy direction for 16 and the anisotropy constant within a factor of two for 10, but another order can reverse its sign. r²SCAN has no unique form for spins that can tilt. On 60 random magnets with small cells, in the DFT code but with smearing, older PAW data and coarser k-meshes, the spin–orbit part in its multicollinear form, which we trust less, differed from the projected form's by a median of 21%, and had the other sign for 6."}, "notes": ["The anisotropy is for 0 K, and includes the dipolar energy. We haven't tested the orbital moments against measurements.", "The remaining notes are on the crystal's structure and ground state.", "r²SCAN can give a metal moments that are too large, or that the real one lacks, and can choose the wrong order.", "r²SCAN's large moments on Mn made several metals' volumes over 5% too large in our tests."], "structure": {"cell": {"a": 6.675, "b": 3.776, "c": 7.886}, "sites": [["Zr", "4c", 0.0358, 0.25, 0.171], ["Mn", "4c", 0.1368, 0.25, 0.5595], ["As", "4c", 0.2621, 0.25, 0.8672]], "relaxed_in": "r²SCAN", "starting_structure": "a calculated one, made by putting other elements into a structure from the Materials Project or the Crystallography Open Database and relaxing it with the learned potential PET-OMat"}, "values": {"anisotropy_constant_MJ_per_m3": 0.043, "anisotropy_energy_meV_per_magnetic_atom": 0.013, "easy_axis": "b", "hard_axis": "c", "direction_is_clear_of_the_k_point_error": true, "orbital_moments_μB": {"spins along b": {"Mn": 0.025}, "spins along a": {"Mn": 0.025}}}, "ground_state": {"method": "r²SCAN", "program": "dft", "energy_above_hull_meV_per_atom": 21, "magnetic_order": "antiferromagnetic"}, "notes_on_the_results": {"notes": ["In the calculated order, spins are parallel out to 3.78 Å, and opposed in all of the Mn–Mn pairs at 4.49 Å and in all at 4.63 Å. The real crystal's pattern can be another.", "Spin–orbit coupling is added to the collinear state by second variation. In r²SCAN the spin moments within atomic spheres are Mn ±3.20 μB.", "The easiest direction is b. Spins along a cost 0.0134 meV per magnetic atom more, and along c, the hardest, 0.0774. The barrier between the first two is K = 0.043 MJ/m³, to within about 0.016 from the k-points and how they are summed.", "In meV per magnetic atom, the energy along a less that along b is made of −0.0101 from spin–orbit coupling in second variation with smearing, −0.0070 from removing the smearing and +0.0305 from the dipolar fields between the atoms (without a sample's shape). Half the change in each element's spin–orbit energy is Zr −0.0112, Mn +0.0050, As −0.0037. That splits what two elements cause together equally between them, and would add up to the first part if second order were exact. The shares leave out what removing the smearing adds, so they are at best a rough guide to which element causes the anisotropy.", "Orbital moments are means over a site's atoms, projected on orthogonalised (Löwdin) atomic orbitals, in second variation, and positive where parallel to the atom's spin.", "The dipolar part is summed over the spin density of the run without spin–orbit coupling. It leaves out each atom's field on itself, taking an atom to be all the points that lie nearest to it. With touching spheres as the atoms, it would be +0.0298 meV per magnetic atom, in place of +0.0305.", "In its projected form, r²SCAN sees the spin density only along the direction that is being tested, so a tilt of the spins away from that direction has no exchange field. Symmetry lets the spins cant when they lie along some of these directions. The projected form leaves out the energy of that canting, which can exceed the whole anisotropy, and reverse its sign.", "The finest k-mesh has 2,000 points. The directions' energies are summed on it by tetrahedra, which have no smearing but converge more slowly with the k-mesh. The density, the spin and orbital moments and the elements' shares have a Gaussian smearing of 0.1 eV. The PAW data and the cutoff, of 528 eV, are the defaults of the DFT code.", "The remaining notes are on the crystal's structure and ground state.", "Against the structure on which the magnetic orders were first compared, the lowest one's relaxation shifts atoms by up to 0.05 Å."]}, "run_times": {"this_property": ["r²SCAN single point (12 atoms, 250 k-points, spin-polarised): 2.1 min on 8 vCPUs (Intel Xeon).", "NumPy and SciPy, dipolar sum over the spin density: 14 s on 8 vCPUs (Intel Xeon).", "r²SCAN single point with force-theorem magnetic anisotropy, continued from the converged state (12 atoms, 250 k-points, 2,000-point k-mesh for the non-self-consistent bands, spin-polarised): 20 min on 8 vCPUs (Intel Xeon).", "Together these used 3.0 vCPU-hours."]}}